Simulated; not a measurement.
{"formula": "K2GeF4", "space_group": "Cmcm", "property": "spin–orbit splittings at the band edges", "method": {"name": "r²SCAN with spin–orbit coupling", "program": "dft", "known_error": "In our tests on 11 semiconductors with no atom heavier than tellurium, r²SCAN's split-off energies were typically 5% under the measured ones (in Carrier and Wei, arXiv:cond-mat/0403409), while its gaps are usually too narrow, and its spin splittings have had only one test against measurement (Sakano et al., arXiv:1205.3005)."}, "notes": ["The bands, and so the gap, were made self-consistent with spin–orbit coupling, with no atom moved.", "The crystal has an inversion, which with time reversal keeps every level twofold, so no band's spins are split.", "Coordinates of k are in the reciprocal axes of the conventional cell.", "The remaining notes are on the crystal's structure and ground state.", "The gap of a halide in r²SCAN is typically 25 to 35% too narrow, by our tests."], "structure": {"cell": {"a": 8.746, "b": 10.857, "c": 5.519}, "sites": [["K", "8g", 0.2396, 0.1469, 0.25], ["Ge", "4c", 0, 0.4116, 0.25], ["F", "8f", 0, 0.2874, 0.0194], ["F", "8g", 0.2342, 0.3916, 0.25]], "relaxed_in": "r²SCAN", "starting_structure": "a calculated one from the Alexandria database"}, "values": {"r²SCAN_gap_without_the_coupling_eV": 2.72, "r²SCAN_gap_with_the_coupling_eV": 2.71, "valence_top_at": "Γ", "conduction_bottom_at": "zone-boundary point k = (0, 1, 0)", "valence_spin_splitting_meV": 0, "valence_spin_splitting_coefficient_α_eV_Å": 0, "conduction_spin_splitting_meV": 0, "conduction_spin_splitting_coefficient_α_eV_Å": 0}, "ground_state": {"method": "r²SCAN", "program": "dft", "energy_above_hull_meV_per_atom": 82, "magnetic_order": "none"}, "notes_on_the_results": {"notes": ["Without the coupling, neither edge is a threefold level that lies clear of the other bands, so no split-off energy is given.", "The remaining notes are on the crystal's structure and ground state.", "The crystal's relaxation began in space group P2_1/m with 14 atoms in the primitive cell, and ended within 0.03 Å of the higher symmetry of space group Cmcm."]}, "run_times": {"this_property": ["r²SCAN+SOC single point with band energies (14 atoms, 36 k-points, with a search for the band edges over many further k-points): 12 s on 16 vCPUs (Intel Xeon)."]}}